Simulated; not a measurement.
{"fragment": "Ru(dmbd)", "formula": "RuC6H10", "abbreviations": {"dmbd": "2,3-dimethylbutadiene, C6H10"}, "face": "Ru(10-15)", "about": "Part of a network of reactions for the thermal atomic layer deposition of Ru on itself. The slab was cut from the crystal at rev-vdW-DF2's lattice (a = 2.711, c = 4.276 Å), and is 7.2 Å thick, with its lowest 50% of atoms held. It has narrow (0001) terraces, between steps of both close-packed sorts. In rev-vdW-DF2's tests of this slab with Cl, CO and an adatom, a finer k-mesh than the energies' moved an energy of adsorption by up to 0.01 eV (0.6%), a wider cell (where the site was the same) by 0.01 eV (0.6%), and more held layers by 0.13 eV (7.0%), where the percentages are of those energies' mean size.", "method": "Plane-wave PAW DFT. rev-vdW-DF2 made the structures and vibrations, from starts that learned potentials proposed, and r²SCAN+rVV10, optB88-vdW and RPBE are single points on those structures. optB88-vdW is close kin to rev-vdW-DF2, so their agreement shows little, and RPBE has no dispersion, so it binds large fragments too weakly. A star marks what is adsorbed. Each fragment is alone in its cell on a clean face, where a film that grows is crowded and rough. Energies are electronic, with no zero-point energy unless they say so. The slab is Ru80, with its lowest 40 atoms held, in a cell of 1.35 nm² by 25 Å, with a dipole correction. Its k-mesh is 2×2 shifted for structures and 3×3 for energies, which are extrapolated from a Gaussian smearing of 0.2 eV. Each energy had a search for lower electronic states. rev-vdW-DF2's also tested for a magnet, and the other methods have spin only where it found one. Free molecules and solids were relaxed in rev-vdW-DF2 too, in cells and meshes of their own, and each method has one cutoff for them and the slab. Atoms count as bonded within 1.22 times the sum of their covalent radii plus 0.1 Å, and hollows of different stacking aren't told apart. Wavenumbers are with the slab held still, so by the reduced mass the stretch of a bond to one of its atoms is too low, by up to about half where that atom is much the lighter.", "search": "The learned potential PET-MAD relaxed 112 starts, which were made by docking it at random sites. It then tried 96 changes to the lowest. Another learned potential relaxed 144 more starts. DFT relaxed 6 of the proposed structures. Its state came from none of those searches' starts, but from a second search or a saddle's descent.", "known_errors": ["Against 9 binding energies of H, O and small molecules on Ru, Rh and Ir, derived from measurements, the mean absolute error was 0.33 eV (29% of the mean size) in rev-vdW-DF2, 0.49 (43%) in r²SCAN+rVV10, 0.33 (29%) in optB88-vdW and 0.29 (25%) in RPBE. In rev-vdW-DF2, all of them were too strong. RPBE's error is mostly that of NH₃ and two alkanes, which it binds too weakly or not at all. In rev-vdW-DF2, 7 differences between them of over 0.2 eV (0.61 on average) were 25% off, and 100% had the right sign. So rev-vdW-DF2 missed our pass mark (0.2 eV and 25%, with differences under 50% off and 85% right in sign). Trends between faces are barely tested. No measured case had a halogen, a precursor or a large ligand, or was on Mo or a compound.", "In all 26 whole reactions that were checked against tabulated enthalpies (of metal halides, carbonyls and RuO₄), all four methods put the way from the gaseous precursor to the film too far uphill, by a mean 1.6 to 1.9 eV a molecule (47% to 57% of the mean size). Their spread doesn't show this error, and how it's shared among the steps is unknown.", "A random 75 early fragments were searched again, about three times as hard and from another seed. In rev-vdW-DF2 that found a state over 0.1 eV lower (3% of a mean formation energy) in 6 of them, by at most 0.8 eV. The larger ones among them had had about 50 to 65 starts on PET-MAD, where later ones have 112."], "first_starts_that_became_something_else_on_PET-MAD": {"RuH(CH3C(CH)C(CH2)CH3)*": 7, "Ru(CH3C(CH)C(CH2)CH3)* + H*": 2, "Ru* + dmbd*": 1, "Ru(CH3CCH2)2*": 1, "others": 2}, "formation_energy_eV": {"reaction": "Ru(solid) + 6 CH4(g) → Ru(dmbd)* + 7 H2(g)", "rev-vdW-DF2": 3.25, "r²SCAN+rVV10": 3.5, "optB88-vdW": 3.27, "RPBE": 5.5, "range": "2.25 eV, 58% of their mean size (0.25 eV without RPBE)", "signs": "agree"}, "in_rev-vdW-DF2": {"bonded": "Ru to 5 Ru; C to 1 Ru; C to 2 Ru", "bonds_to_the_slab_Å": {"Ru1–Ru(s)": [2.48, 2.49, 2.5, 2.7, 2.74], "C10–Ru(s)": [2.16], "C11–Ru(s)": [2.29, 2.32]}, "own_bonds_Å": {"Ru1–C2": 2.11, "C2–C5": 1.44, "C5–C6": 1.51, "C5–C10": 1.45, "C10–C11": 1.46, "C10–C14": 1.51}, "bader_charge_e": -0.26, "bader_charges_e": {"Ru1": 0.13, "C2": -0.18, "C5": -0.07, "C6": -0.03, "C10": -0.09, "C11": -0.24, "C14": 0.03}, "work_function_eV": {"clean": 4.87, "with_it": 4.16}, "d_band_centre_of_the_bonded_atoms_when_clean_eV": -1.43, "largest_move_of_a_slab_atom_Å": 0.1, "wavenumbers_cm-1": "69 80 98 124 154 175 187 199 238 244 300 331 358 410 438 463 485 558 644 655 699 847 860 906 960 969 974 988 1011 1151 1190 1273 1328 1352 1360 1372 1378 1414 1422 1428 1471 2506 2787 2891 2935 2964 2972 2993 3037 3046 3050", "poses_and_their_eV_above_it_on_the_structures_mesh": [["Ru to 5 Ru; C to 1 Ru; C to 2 Ru", 0.0], ["Ru to 5 Ru; C to 1 Ru (×2)", 0.07], ["Ru to 5 Ru; C to 2 Ru; C to 1 Ru (×2)", 0.1], ["Ru to 5 Ru; C to 2 Ru; C to 1 Ru (×2); H to 1 Ru", 0.11], ["Ru to 5 Ru; C to 3 Ru", 0.22]], "structure_Å": "Ru1 0.00 0.00 0.53; C2 0.54 -0.19 2.55; H3 0.19 -1.20 2.83; H4 0.04 0.62 3.10; C5 1.94 -0.02 2.29; C6 2.50 1.36 2.55; H7 3.26 1.34 3.36; H8 1.71 2.07 2.83; H9 3.11 1.80 1.70; C10 2.87 -1.11 2.04; C11 2.36 -2.46 1.77; H12 1.33 -2.70 2.06; H13 3.09 -3.25 2.06; C14 4.32 -0.96 2.43; H15 4.42 -1.00 3.53; H16 4.92 -1.77 2.00; H17 4.76 -0.01 2.08; Ru(s) -0.09 1.47 -1.50; Ru(s) 0.22 -1.39 -1.52; Ru(s) -2.18 -0.21 -0.67; Ru(s) 2.12 1.62 -0.10; Ru(s) 2.40 -1.09 -0.07; Ru(s) 2.80 -3.76 -0.10"}, "run_times": ["a search for a fragment's poses with the learned potential PET-MAD (97 atoms): 993 s on 16 vCPUs (AMD EPYC).", "relaxations with a learned potential, and not DFT (97 atoms): 31 s on one shared H100.", "rev-vdW-DF2 relaxation of a slab, 7 runs (80 to 97 atoms): 45 to 1,608 s each on 16 vCPUs (AMD EPYC, Intel Xeon).", "rev-vdW-DF2 single point on a slab, with a search for lower electronic states, 4 runs (80 to 97 atoms): 31 to 1,274 s each on 16 vCPUs (AMD EPYC, Intel Xeon).", "r²SCAN+rVV10 single point on a slab, with a search for lower electronic states, 2 runs (80 to 97 atoms): 170 to 197 s each on 16 vCPUs (AMD EPYC).", "optB88-vdW single point on a slab, with a search for lower electronic states, 2 runs (80 to 97 atoms): 45 to 72 s each on 16 vCPUs (AMD EPYC).", "RPBE single point on a slab, with a search for lower electronic states, 2 runs (80 to 97 atoms): 39 to 170 s each on 16 vCPUs (AMD EPYC, Intel Xeon).", "rev-vdW-DF2 force constants of an adsorbate by finite differences in the DFT code, 3 runs (97 atoms): 719 to 2,344 s each on 16 vCPUs (AMD EPYC, Intel Xeon)."]}